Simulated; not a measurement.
{"formula": "Ti7Cl16", "space_group": "P2_1/c", "property": "orbital make-up of the electronic states", "method": {"name": "r²SCAN+U (U = 1.4 eV on Ti), with Löwdin's projections of the states", "program": "our DFT code", "known_error": "In our tests on eleven compounds of Cr to Ni, VASP's U, which acts on other orbitals than our DFT code's, gave the d states 1 to 9 points more of the valence edge, in one made the lowest empty state another band's, and moved the d states' centre up by up to 0.4 eV and the anion's p down by up to 0.6 in the five where those were compared, while another choice of orbitals often changes a share by 10 to 60% of itself."}, "notes": ["Our DFT code projects the states on free atoms' orbitals, made orthogonal by Löwdin's method, and our own script averages over energy, so counts and shares are approximate.", "A shell's centre is the mean energy of the middle 80% of its filled states, over all its element's atoms, and its marks are the means around their 10% and 90% points. Its count includes its share of the bonds, so a formally empty shell has one too.", "Energies are from the valence-band top, and states are counted down to −17 eV. A shell may have gaps between its marks, so its centre is a mean and needn't be a level. Weight in a distant band can pull a mark far out, and the centre too.", "The U lowers the filled states of the shell that it acts on and raises the empty ones, so these figures depend on its size.", "The shares of the highest filled and the lowest empty state are means over any states that are degenerate with them. Those within 0.3 eV can differ, since a flatter band nearby can outweigh that state.", "The rest of the states lies in shells that aren't named, such as most elements' outer s, or in no orbital, as between the atoms. Most metals' empty p shells aren't projected on, so their neighbours' counts and shares take in part of that weight.", "The remaining notes are on the crystal's structure and ground state.", "In our tests on five chlorides and bromides, the gap in r²SCAN with a U was up to 1.5 eV too narrow.", "r²SCAN+U can choose the wrong magnetic order, or give one to a crystal that really has none.", "With a U, an order of the d orbitals can distort a crystal far more than it really does."], "caution": "The crystal's structure or ground state is in some doubt; see the notes after the results.", "values": {"filled_shells": {"Ti 3d": {"electrons_per_atom": 2.6, "centre_eV": -2.12, "lower_mark_eV": -6.7, "upper_mark_eV": -0.1}, "Cl 3p": {"electrons_per_atom": 5.5, "centre_eV": -4.52, "lower_mark_eV": -5.8, "upper_mark_eV": -3.3}}, "shares_within_0.3_eV_of_the_valence_band_top_percent": {"Ti 3d": 89, "Cl 3p": 9, "the rest": 2}, "shares_within_0.3_eV_of_the_conduction_band_bottom_percent": {"Ti 3d": 87, "Cl 3p": 11, "the rest": 1}, "shares_of_the_highest_filled_state_percent": {"Ti 3d": 88, "Cl 3p": 11, "the rest": 1}, "shares_of_the_lowest_empty_state_percent": {"Ti 3d": 88, "Cl 3p": 10, "the rest": 2}, "other_spins_edge_below_the_valence_band_top_eV": 0.25, "other_spins_edge_above_the_conduction_band_bottom_eV": 1.23, "top_and_bottom_have_opposite_spins": true}, "structure": {"cell": {"a": 7.342, "b": 14.758, "c": 12.471, "beta": 124.21}, "sites": [["Ti", "2a", 0, 0, 0], ["Ti", "4e", 0.0084, 0.1295, 0.7407], ["Ti", "4e", 0.01, 0.2412, 0.51], ["Ti", "4e", 0.4973, 0.6273, 0.7512], ["Cl", "4e", 0.223, 0.1304, 0.9899], ["Cl", "4e", 0.2268, 0.7481, 0.7388], ["Cl", "4e", 0.2305, 0.5097, 0.7467], ["Cl", "4e", 0.2317, 0.63, 0.4993], ["Cl", "4e", 0.2317, 0.6297, 0.9922], ["Cl", "4e", 0.2524, 0.2486, 0.2502], ["Cl", "4e", 0.2601, 0.1349, 0.509], ["Cl", "4e", 0.2647, 0.0152, 0.7634]], "relaxed_in": "r²SCAN+U (U = 1.4 eV on Ti)", "starting_structure": "a measured one from the Crystallography Open Database"}, "ground_state": {"method": "r²SCAN+U", "program": "our DFT code", "energy_above_hull_meV_per_atom": 13, "magnetic_order": "ferrimagnetic", "kind_of_order_is_decided_in_this_method": false}, "notes_on_the_results": {"notes": ["The remaining notes are on the crystal's structure and ground state.", "Its volume ends 13% larger than in the measured structure from which it began, which is beyond the usual error.", "The crystal's relaxation began in space group Pnnm with 46 atoms in the primitive cell, and didn't keep that symmetry.", "The magnetic order is undecided, since the lowest states are too close to rank with confidence.", "The electrons with a U may settle in several states, and this is the lowest that a search found in this cell."]}, "run_times": {"this_property": ["Our DFT code, r²SCAN+U single point with density of states (46 atoms, 36 k-points, 192-point k-mesh for the density of states, spin-polarised): 9.7 min on 16 vCPUs (AMD EPYC)."]}}